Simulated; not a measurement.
{"formula": "La2Co3As4", "space_group": "P-4m2", "property": "orbital make-up of the electronic states", "method": {"name": "r²SCAN, with Löwdin's projections of the states", "program": "our DFT code", "known_error": "In our tests on 61 crystals, our DFT code and VASP agreed within 0.05 eV on a centre and 1 point on a share nine times in ten, but another choice of orbitals often changes a share by 10 to 60% of itself, and typically moves a centre by 0.1 eV, or by 0.3 for an early metal's d and 0.7 for a metal's p."}, "notes": ["Our DFT code projects the states on free atoms' orbitals, made orthogonal by Löwdin's method, and our own script averages over energy, so counts and shares are approximate.", "A shell's centre is the mean energy of the middle 80% of its filled states, over all its element's atoms, and its marks are the means around their 10% and 90% points. Its count includes its share of the bonds, so a formally empty shell has one too.", "Energies are from the Fermi level, and states are counted down to −12 eV, or −17 for La 5d, As 4s and As 4p. A shell may have gaps between its marks, so its centre is a mean and needn't be a level. Weight in a distant band can pull a mark far out, and the centre too.", "Densities of states are of both spins, and are converged to about 5%, except beside narrow peaks and in dips. Those at the Fermi level are averaged over about 0.1 eV, so beside a steep edge they take in its tail.", "The rest of the states lies in shells that aren't named, such as most elements' outer s, or in no orbital, as between the atoms. Most metals' empty p shells aren't projected on, so their neighbours' counts and shares take in part of that weight.", "The d shell of La is wide enough to take in part of the neighbours' states, so its weight in the filled states and at the Fermi level can be too high.", "The f shell of La is empty in the free atom, so its count is mixed in from other states, and its weight in the filled states and at the Fermi level depends much on the projection.", "The remaining notes are on the crystal's structure and ground state.", "r²SCAN puts the magnetic metals Cr, Fe and Co too low in energy beside many of their compounds, so one that has been made can seem unstable, most of all where that element is among its competing phases.", "r²SCAN can give a metal moments that are too large, or that the real one lacks, and can choose the wrong order."], "caution": "The crystal's structure or ground state is in some doubt; see the notes after the results.", "values": {"filled_shells": {"La 5d": {"electrons_per_atom": 2.2, "centre_eV": null, "lower_mark_eV": null, "upper_mark_eV": -0.5}, "La 4f": {"electrons_per_atom": 0.2, "centre_eV": -1.82, "lower_mark_eV": -5.3, "upper_mark_eV": -0.2}, "Co 3d": {"electrons_per_atom": 7.9, "centre_eV": -1.89, "lower_mark_eV": -3.9, "upper_mark_eV": -0.6}, "As 4s": {"electrons_per_atom": 1.6, "centre_eV": -11.47, "lower_mark_eV": -12.6, "upper_mark_eV": -8.0}, "As 4p": {"electrons_per_atom": 3.6, "centre_eV": -3.77, "lower_mark_eV": -5.9, "upper_mark_eV": -1.2}}, "states_at_the_fermi_level_per_eV_per_atom": 0.41, "mean_states_per_eV_per_atom_in_ranges_from_the_fermi_level": {"−1.5 to 0 eV": 1.06, "−0.3 to 0 eV": 0.51, "0 to 0.3 eV": 0.36, "0 to 1.5 eV": 0.55}, "shares_at_the_fermi_level_percent": {"Co 3d": 48, "La 5d": 20, "As 4p": 19, "La 4f": 4, "As 4s": 2, "the rest": 6}, "states_at_the_fermi_level_per_eV_per_atom_of_its_element": {"La 5d": 0.37, "La 4f": 0.081, "Co 3d": 0.6, "As 4s": 0.02, "As 4p": 0.18}}, "structure": {"cell": {"a": 4.118, "c": 9.863}, "sites": [["La", "2g", 0, 0.5, 0.2615], ["Co", "1a", 0, 0, 0], ["Co", "1b", 0.5, 0.5, 0], ["Co", "1c", 0.5, 0.5, 0.5], ["As", "2g", 0, 0.5, 0.6056], ["As", "2g", 0, 0.5, 0.8872]], "relaxed_in": "r²SCAN", "starting_structure": "a calculated one, made by putting other elements into a structure from the Materials Project or the Crystallography Open Database and relaxing it with the learned potential PET-OMat"}, "ground_state": {"method": "r²SCAN", "program": "our DFT code", "energy_above_hull_meV_per_atom": 93, "magnetic_order": "ferrimagnetic", "kind_of_order_is_decided_in_this_method": false}, "notes_on_the_results": {"notes": ["Part of La 5d lies far down, among the s bands, which pull its lower mark down to −9.6 eV, and can pull its centre too, which comes out at −2.91 eV, so neither is given as a value.", "Within 1.5 eV of the Fermi level the density of states, per eV and atom and averaged over about 0.1 eV, is highest (1.60) at −1.20 eV. It stays above half of that from −2.63 to −0.38 eV, which reaches beyond those 1.5 eV. Within 1.5 eV of the Fermi level it is lowest (0.35) at +0.25 eV.", "The remaining notes are on the crystal's structure and ground state.", "The magnetic order is undecided, since the lowest states are too close to rank with confidence."]}, "run_times": {"this_property": ["Our DFT code, r²SCAN single point with density of states (9 atoms, 324 k-points, 1,792-point k-mesh for the density of states, spin-polarised): 82 s on 16 vCPUs (AMD EPYC)."]}}